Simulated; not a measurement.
{"formula": "BaMg3(CO3)4", "space_group": "R32", "property": "point defect", "of": {"defect": "interstitial Ba"}, "method": {"name": "r²SCAN supercell at one k-point, searched from several starting structures in PBEsol, corrected for its size, and set against HSE06's band edges", "program": "VASP 6.6.1, with our DFT code for the band edges and the permittivity, and pydefect 0.10.1 for the correction"}, "notes": ["Charges from +2 to −2 were calculated, in a supercell of 80 atoms whose images lie 9.6 Å apart. There, at one mean-value k-point, away from Γ, VASP relaxed ten defect structures with PBEsol, and then, with r²SCAN, the best at each charge that the defect held. A relaxation stops, often at its first step in the second functional, once it is predicted to gain under 4 meV more in the first or 8 meV in the second, and that gain is counted. One that runs out of steps may have up to 50 meV left. The size correction (after Kumagai and Oba) uses a static permittivity of 8 to 20 by axis.", "The remaining notes are on the crystal's structure and ground state.", "The gap in r²SCAN is typically 20 to 30% too narrow, by our tests."], "caution": "Some of these results are doubtful; see the notes after them.", "values": {"stable_charges": null, "transition_levels": null, "formation_energy_with_fermi_level_at_valence_band_top_eV": null, "formation_energy_with_fermi_level_in_mid_gap_eV": null}, "structure": {"cell": {"a": 9.638, "c": 8.128}, "sites": [["Ba", "3a", 0, 0, 0], ["Mg", "9d", 0.5488, 0, 0], ["C", "3b", 0, 0, 0.5], ["C", "9e", 0.4496, 0, 0.5], ["O", "9e", 0.5854, 0, 0.5], ["O", "9e", 0.8659, 0, 0.5], ["O", "18f", 0.0121, 0.2164, 0.2007]], "relaxed_in": "r²SCAN", "starting_structure": "a calculated one from the Alexandria database"}, "ground_state": {"method": "r²SCAN", "program": "our DFT code", "energy_above_hull_meV_per_atom": 36, "magnetic_order": "none"}, "notes_on_the_results": {"notes": ["The band edges are HSE06's, by our DFT code, 6.8 eV apart. Aligned by the mean electrostatic potential, HSE06's valence-band top lies 0.93 eV below r²SCAN's, and its conduction-band bottom 0.43 eV above r²SCAN's, whose gap is 5.46 eV with the supercell's settings. Unless it is said below, a deep level stays put while those edges move, so its depth changes by that edge's shift.", "The defect's levels aren't settled, since at a charge of −2 the whole cell rearranged. Started from the same rearrangement, the perfect supercell gains nothing that matters in PBEsol, so the rearrangement is the defect's own, and reaches too far for this cell.", "The study goes on without counting those runs of the defect, so none of the numbers below is settled. That leaves no calculated state at a charge of −2, though one there may be stable. It may lie far lower, so any formation energy below may be far too high, and any charge beyond those that were calculated is a guess. As the Fermi level rises through the gap, the defect's charge goes from +2 to +1, then 0, then −1. (+2/+1) lies 3.53 eV above the valence-band top and 3.28 eV below the conduction-band bottom: its electron traps itself on and around one C (one with 3 O neighbours). That comes from the closed shell's own orbital, counted from the band edge, which avoids the self-interaction that spreads such a carrier. This level moves with that edge, so HSE06's shift is no part of its depth. (+1/0) isn't settled: it comes out 5.12 eV above the valence-band top and 1.69 eV below the conduction-band bottom, but would move towards the trapped electron's level by as much as that one is too deep. The crossing (+2/0) doesn't depend on that, and lies 4.33 eV above the valence-band top. (0/−1) lies 5.28 eV above the valence-band top and 1.54 eV below the conduction-band bottom.", "At a charge of +2, it has 8 O at 2.54 to 3.00 Å and 2 C at 2.77 to 2.99 Å, and one Mg atom has moved 2.2 Å away from it. At a charge of 0, it has 6 O at 2.36 to 2.84 Å, and one Mg atom has moved 2.0 Å away from it. At a charge of −1, with one unpaired electron and 63% of the atoms' spin on one C, it has 7 O at 2.35 to 2.85 Å, and one Mg atom has moved 1.9 Å away from it. At a charge of +1 the defect has the trapped electron. 42% of its orbital is on one C, with 47% in all on three O nearby. The C's 3 bonds to O, of 1.26 to 1.31 Å, lengthen by 0.08 Å. The C moves 0.34 Å out of the plane of those three.", "Formation energy, not settled: 5.43 eV with the Fermi level in mid-gap (−1.38 eV at the valence-band top and 5.73 eV at the conduction-band bottom), under the conditions of growth that favour the defect most, with a chemical potential, counted from the element at 0 K, of −4.59 eV for Ba, in equilibrium with elemental C, solid BaCO₃ from the Materials Project, solid MgCO₃ from the Materials Project and solid MgO from the Materials Project. Under the conditions that favour it least, it costs 2.47 eV more. Where the energy is below zero, the defect would form until it had moved the Fermi level. These energies put the crystal 36 meV per atom above its competing phases of other formulas, so it is taken as level with them, which narrows the chemical potentials' range or fixes them.", "At a charge of +1 the defect can capture a hole from the valence-band top, which frees 3.53 eV. Its luminescence isn't settled, since its levels aren't, so these numbers are only for information. The atoms then move, by 2.7 amu^½ Å in mass-weighted distance, and give 2.24 eV to phonons, so the emission peaks at 1.28 eV. Of that relaxation, 0.39 eV is the correction for the cell's size, mostly for the ions' polarisation beyond it. The motion and its forces are only those within the cell. By the forces that set off that motion, the phonons' mean energy is 97 meV, and so the Huang–Rhys factor is 23. That makes the band 1.10 eV wide at half its height in the cold, and 1.12 eV at 300 K. The two states' parabolas cross 0.18 eV up, which is the classical barrier to capture without light. Any error in HSE06's gap passes into these energies.", "At a charge of −2 at least one starting structure didn't settle, or rearranged the whole cell, and is left out. At a charge of −1 the defect has more electrons than its kind usually holds. The extra electrons may be trapped on the host's atoms beside it, and no run shows whether they would be lower if trapped far away.", "These further numbers aren't settled. A state at a charge of −2 isn't counted, since the whole cell rearranged. If it is counted, then by r²SCAN's own states, at +2, +1, 0, −1 and −2, without the trapped one, (−1/−2) lies 0.40 eV below the conduction-band bottom.", "Only its likeliest places were calculated, so a lower one may have been missed. At a charge of +2 and 0 it has pushed one Mg so far that it may have taken that atom's site, and left that atom as the interstitial. The two may then cost less apart. Only the nearest neighbours are listed, so longer bonds may be left out."], "on_the_method": {"known_error": "This sort of defect wasn't checked systematically, but donors' levels deeper than 0.1 eV were 0.4 eV from measured ones on average, and anion vacancies' 0.6 eV; formation energies were 0.5 eV off for Schottky and Frenkel pairs, nearly all in halides, and a like calculation of neutral oxygen vacancies was 0.8 eV off."}}, "run_times": {"this_property": ["Our DFT code, r²SCAN single point (20 atoms, 54 k-points): 11 s on 4 vCPUs (AMD EPYC).", "Our DFT code, HSE06 single point with band energies (20 atoms, 3×3×3 k-mesh, bands at 4 k-points): 45 s on 16 vCPUs (AMD EPYC).", "Our DFT code, r²SCAN single point with band energies (20 atoms, 100 k-points, bands at 4 k-points): 13 s on 4 vCPUs (AMD EPYC).", "Our DFT code, r²SCAN DFPT Γ-point phonons, permittivity and Born charges with their ground state (20 atoms, 54 k-points, further k-points of its own for the field's response): 33 s on 16 vCPUs (AMD EPYC).", "pydefect, finite-size charge corrections, 19 runs: 2 to 6 s each on 4 vCPUs, summing to 53 s.", "Its runs, timed or not, include those on the perfect crystal, and any on an element, but not those behind its hull of competing phases."]}}